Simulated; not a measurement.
{"formula": "LaAlMoO6", "space_group": "P312", "property": "lattice thermal conductivity", "of": {"temperature_K": 300}, "method": {"name": "harmonic phonons by finite displacements in r²SCAN", "program": "Our DFT code for the forces and phonopy 4.13 for the interpolation, with our own scripts for the force constants and sums", "known_error": "In our tests of r²SCAN, 11 of 136 crystals with a measured structure had an imaginary mode, and in 7 crystals whose lowest mode was at 20i to 73i cm⁻¹, VASP's lay within 9 cm⁻¹ of it."}, "notes": ["The remaining notes are on the crystal's structure and ground state.", "The gap in r²SCAN is typically 20 to 30% too narrow, by our tests."], "caution": "Some of these results are doubtful; see the notes after them.", "structure": {"cell": {"a": 5.056, "c": 5.174}, "sites": [["La", "1a", 0, 0, 0], ["Al", "1d", "1/3", "2/3", 0.5], ["Mo", "1f", "2/3", "1/3", 0.5], ["O", "6l", 0.0021, 0.3816, 0.7061]], "relaxed_in": "r²SCAN", "starting_structure": "a calculated one from the Alexandria database"}, "values": {"conductivity_W_per_m_K": null}, "ground_state": {"method": "r²SCAN", "program": "our DFT code", "energy_above_hull_meV_per_atom": 69, "magnetic_order": "none"}, "notes_on_the_results": {"notes": ["No conductivity was calculated, since the Boltzmann equation needs every phonon to be real.", "There are imaginary modes at 1 of the 4 wavevectors that were calculated. The lowest calculated mode is 40i cm⁻¹ at L. It has 66% of its kinetic energy on La, 16% on O and 15% on Mo, and moves the atoms mostly perpendicular to c. La moves furthest. So the crystal would distort at 0 K, unless zero-point motion prevents it. Heat can make such a structure stable, which harmonic phonons can't show."]}, "run_times": {"this_property": ["Our DFT code, r²SCAN single point, 13 runs (9 atoms, 192 k-points): 14 to 22 s each on 4 vCPUs (AMD EPYC), summing to 4.5 min.", "Our DFT code, r²SCAN single point, 34 runs (18 atoms, 96 k-points): 10 to 14 s each on 16 vCPUs (AMD EPYC), summing to 6.7 min.", "Our DFT code, r²SCAN DFPT permittivity and Born charges with their ground state (9 atoms, 150 k-points, further k-points of its own for the field's response): 9 s on 16 vCPUs (AMD EPYC).", "phonopy, phonon spectrum and thermal properties from given force constants (9 atoms): 3 s on 4 vCPUs (AMD EPYC).", "phonopy, phonon density of states from given force constants (9 atoms): 2 s on 4 vCPUs (AMD EPYC).", "Together these used 2.1 vCPU-hours."]}}